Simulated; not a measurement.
{"formula": "Tb2O3", "space_group": "Ia-3", "property": "effective masses", "method": {"name": "r²SCAN without spin–orbit coupling or phonons, as the bare bands' conductivity masses, averaged over each edge's carriers at 300 K", "program": "Our DFT code and BoltzTraP2 26.3.1"}, "notes": ["The distance to the next band is the least at one k-point, among the states within 0.1 eV of the edge.", "Real 4f levels, which are left out, can lie within the gap, and then take the place of a band edge.", "Coordinates of k are in the reciprocal axes of the conventional cell.", "The remaining notes are on the crystal's structure and ground state.", "Tb is calculated as trivalent, with its 4f electrons held in the core, so their moment and levels are left out. Its PAW file is pslibrary's, regenerated with an added f projector that was set by agreement with VASP.", "Tb's filled 4f level can really lie above the anions' bands, and narrow the gap greatly.", "The gap in r²SCAN is usually too narrow, unless a real 4f level lies inside it."], "caution": "Some of these results are doubtful; see the notes after them.", "values": {"electron_mass_mₑ": 0.52, "electron_density_of_states_mass_mₑ": 0.5, "effective_density_of_conduction_states_at_300_K_per_cm3": 9e+18, "conduction_bottom_at": "Γ", "distance_to_the_next_conduction_band_eV": 0.61, "hole_mass_mₑ": 4.6, "hole_density_of_states_mass_mₑ": 13, "effective_density_of_valence_states_at_300_K_per_cm3": 1.1e+21, "valence_top_at": "near k = (0.5, 0, 0)", "distance_to_the_next_valence_band_eV": 0.0}, "structure": {"cell": {"a": 10.676}, "sites": [["Tb", "8a", 0, 0, 0], ["Tb", "24d", 0.2822, 0, 0.25], ["O", "48e", 0.0989, 0.141, 0.6294]], "relaxed_in": "r²SCAN", "starting_structure": "a calculated one from the Materials Project"}, "ground_state": {"method": "r²SCAN", "program": "our DFT code", "energy_above_hull_meV_per_atom": 0, "magnetic_order_without_4f_moments": "none"}, "notes_on_the_results": {"notes": ["The remaining notes are on the crystal's structure and ground state.", "Only estimates put some other structures of this formula higher, so one may still be lower. They rest partly on a stored DFT result in VASP's r²SCAN+rVV10, shifted by a fit to the scale of our DFT code's r²SCAN, and partly on a structure that a learned potential relaxed, and DFT didn't."], "on_the_method": {"known_error": "We have no test on bands as narrow as its holes', whose masses depend strongly on the functional, and whose real carriers often hop as small polarons."}}, "run_times": {"this_property": ["Our DFT code, r²SCAN single point with band energies, 6 runs (40 atoms, 3×3×3 k-mesh): from 13 s (bands at 11 k-points) to 2.0 min (bands at 320 k-points) on 16 vCPUs (AMD EPYC), summing to 5.0 min.", "Our DFT code, r²SCAN single point with band energies (40 atoms, 3×3×3 k-mesh, bands at 1 k-point): 21 s on 4 vCPUs (AMD EPYC).", "BoltzTraP2, band interpolation and Boltzmann transport (40 atoms, 21 bands, 234 irreducible k-points): 11 s on 4 vCPUs (AMD EPYC).", "Together these used 82 vCPU-minutes."]}}